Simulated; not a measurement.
{"material": "ZnS with Cd on 25% of the cation sites, stress-free", "series": ["ZnS with 12 X on cation sites, in a cell of 48 formula units, stress-free: the element X changes", "ZnS with n Cd on cation sites, in a cell of 48 formula units, stress-free: the number n changes"], "method": "Plane-wave PAW DFT in our DFT code, with static nuclei, in a neutral periodic cell of 48 formula units, Zn36Cd12S48. Structures were searched with the learned potential PET-MAD, which also proposed the steps, and relaxed on r²SCAN+rVV10's forces at the k-point (¼, ¼, ¼). Values in r²SCAN, PBEsol and LDA are each relaxed again in that functional, on its own lattice, and HSE06's are single points on the r²SCAN+rVV10 structures. Energies, gaps and charges are taken on four k-points that include Γ, after a search for lower electronic states, which also tries spin in the main method, and in the others if the gap is narrow. A gap is between the last filled and the first empty level there, a defect's included. The smooth cutoff is centred at 570 eV, or 510 eV in HSE06. The cell's size and c/a are free, and it keeps its hexagonal shape. The cations are in one fixed quasi-random arrangement. Coordinations are Hoppe's effective ones, with their weighted bond lengths. The dopants' and vacancies' sites aren't searched again in the reversed state, so it can differ in energy. Uniform reversal is a climbing elastic band on which the columns of atoms along c are held in step. The atoms are otherwise free. A barrier is its top over the starting state. That top wasn't tested for a second unstable direction, so a lower way may lie beside it. The polarisation is half the charge that a reversal moves along c, by Berry phases. Those phases, and the images' and the reversed state's energies, are at (¼, ¼, ¼). The steepest slope is the field along c at which the band's own path would run downhill throughout. Nothing is relaxed in a field, so it only estimates the intrinsic coercive field. Real films switch by nuclei and moving walls, at lower fields. The free path holds no atoms, and its barrier depends on the cell's size. It was searched with PET-MAD, on which its way between the saddles rests. The other methods have only the saddle that is highest in the main one.", "known_errors": ["The checks against measurements give mean differences, for r²SCAN+rVV10 unless another method is named. Our marks were set beforehand. A value's is in brackets, and changes between compositions or stresses have to be within 50% of their size, with 80% going the right way.", "The polarisation, against the remanent one of AlScN, AlBN, AlYN, AlGdN, GaScN and ZnMgO films: 7% off on 15 values (mark 10%); the changes are 37% off; 6 of 6 go the right way. This met our marks.", "The steepest slope of a uniform reversal's energy against its polarisation, in stress-free cells, against alloy films' coercive fields: 4.0 times as large on 9 values (mark 50%). This missed our marks. In clamped AlScN it's 6 times. Films switch by nuclei and moving walls.", "That slope's relative changes, against those of coercive fields: the changes are 39% off; 12 of 14 go the right way. This met our marks.", "Barriers have no measured values. Other dopants weren't checked, nor the effects of vacancies.", "VASP's r²SCAN+rVV10 differs by 1% on 6 barriers (of 228 meV per formula unit on average).", "In undoped crystals, on 24 barriers (of 409 meV per formula unit on average), the differences from the RPA are 3% for r²SCAN+rVV10, 4% for r²SCAN, 8% for PBEsol, 4% for LDA and 2% for HSE06.", "The free path is searched twice, the second time harder, and the lower sound one is kept. ", "Our DFT code warns that the Berry phases' mesh is coarse, but 2×2×4 k-points changed 7 polarisations by 0.2% at most.", "Another quasi-random arrangement of the dopants changed 12 uniform barriers by 4% on average, and 19 meV per formula unit at most."], "starting_state": {"r²SCAN+rVV10": {"a_A": 3.877, "c_A": 6.347, "c_over_a": 1.637, "mean_u": 0.3748, "least_and_most_buckling_of_a_column_A": [0.65, 0.86], "volume_per_cation_site_A3": 41.31, "by_element": {"Zn": {"coordination": 4.0, "bond_A": 2.335, "bader_charge_e": 0.97}, "Cd": {"coordination": 4.0, "bond_A": 2.51, "bader_charge_e": 0.93}, "S": {"coordination": 3.9, "bond_A": 2.367, "bader_charge_e": -0.96}}}, "gap_eV": {"r²SCAN+rVV10": 2.36, "HSE06": 3.05}}, "uniform_reversal": {"by the layered hexagonal structure": {"motion": "Each buckled layer flattens, and buckles the other way.", "barrier_meV_per_formula_unit": {"r²SCAN+rVV10": 303.6, "r²SCAN": 305.3, "PBEsol": 300.3, "LDA": 317.5, "HSE06": 301.2}, "polarisation_uC_per_cm2": {"r²SCAN+rVV10": 61.1, "r²SCAN": 60.4, "PBEsol": 61.4, "LDA": 63.0}, "steepest_slope_as_a_field_there_and_back_MV_per_cm": {"r²SCAN+rVV10": [33.7, 33.3], "r²SCAN": [30.2, 29.3], "PBEsol": [36.7, 36.2]}, "reversed_state's_energy_meV_per_formula_unit": {"r²SCAN+rVV10": 0.3, "r²SCAN": 0.3, "PBEsol": 0.2, "LDA": 0.2}, "no_field": "In LDA the band takes another way, or is too irregular for one.", "r²SCAN+rVV10": {"anions'_mean_travel_against_the_cations_A": 1.589, "effective_charge_of_an_anion_over_that_travel_e": -1.98, "images": {"charge_switched_uC_per_cm2": [0.0, 2.5, 6.9, 15.9, 29.5, 45.1, 61.5, 77.8, 93.2, 106.5, 115.3, 119.7, 122.1], "energy_meV_per_formula_unit": [0.0, 14.0, 53.2, 117.7, 204.5, 276.5, 303.8, 275.8, 202.8, 116.1, 52.0, 13.7, 0.3], "largest_force_left_eV_per_A": 0.05}}, "top": {"r²SCAN+rVV10": {"a_A": 4.045, "c_A": 5.805, "c_over_a": 1.435, "mean_u": 0.5003, "least_and_most_buckling_of_a_column_A": [0.0, 0.0], "volume_per_cation_site_A3": 41.12, "by_element": {"Zn": {"coordination": 3.4, "bond_A": 2.315, "bader_charge_e": 1.0}, "Cd": {"coordination": 4.2, "bond_A": 2.553, "bader_charge_e": 0.98}, "S": {"coordination": 3.4, "bond_A": 2.36, "bader_charge_e": -1.0}}}, "gap_eV": {"r²SCAN+rVV10": 1.81, "HSE06": 2.5}}}}, "lowest_free_path_found": {"search": "PET-MAD relaxed 10 paths, towards 1 reversed state. The one that was kept, by its r²SCAN+rVV10 top, began as the route by the layered hexagonal structure, taken by single columns. It has 21 high summits in PET-MAD, of which r²SCAN+rVV10 refined 2.", "barrier_meV_per_formula_unit": {"r²SCAN+rVV10": 81.8, "r²SCAN": 74.7, "PBEsol": 74.6, "LDA": 83.6, "HSE06": 68.3}, "r²SCAN+rVV10": {"barrier_eV_per_cell": 3.93, "barrier_over_the_lowest_uniform_one": 0.27, "columns_at_the_top": {"under a fifth of the way": 7, "on their way": 1, "over four fifths of the way": 16}}, "top": {"r²SCAN+rVV10": {"a_A": 3.909, "c_A": 6.397, "c_over_a": 1.637, "mean_u": 0.5469, "least_and_most_buckling_of_a_column_A": [-0.87, 0.88], "volume_per_cation_site_A3": 42.31, "by_element": {"Zn": {"coordination": 4.0, "bond_A": 2.334, "bader_charge_e": 0.98}, "Cd": {"coordination": 4.0, "bond_A": 2.515, "bader_charge_e": 0.94}, "S": {"coordination": 3.8, "bond_A": 2.366, "bader_charge_e": -0.97}}}, "gap_eV": {"r²SCAN+rVV10": 2.36, "HSE06": 3.05}}}, "changes": {"from": "ZnS, stress-free", "the barrier to uniform reversal by the layered hexagonal structure, in meV per formula unit": {"r²SCAN+rVV10": -46.1, "r²SCAN": -43.6, "PBEsol": -40.9, "LDA": -44.1, "HSE06": -33.9, "methods_agree_on_the_sign": "yes"}, "the barrier on the lowest free path found, in meV per formula unit": {"r²SCAN+rVV10": -6.0, "r²SCAN": -6.2, "PBEsol": -6.3, "LDA": -6.5, "HSE06": -5.4, "methods_agree_on_the_sign": "yes"}, "the polarisation that reverses by the layered hexagonal structure, in μC/cm²": {"r²SCAN+rVV10": -3.1, "r²SCAN": -3.1, "PBEsol": -3.0, "LDA": -3.1, "methods_agree_on_the_sign": "yes"}}, "r²SCAN+rVV10_structure_at_the_top_by_the_layered_hexagonal_structure": {"cell_A": [[12.134, 0.0, 0.0], [0.0, 14.011, 0.0], [0.0, 0.0, 11.61]], "fractional_positions": {"Zn": "0.9960 0.0100 0.9783; 0.1559 0.2570 0.9463; 0.0048 0.1658 0.2357; 0.1656 0.4097 0.2421; 0.9951 0.9980 0.4603; 0.1607 0.2482 0.4879; 0.9897 0.1666 0.7019; 0.1536 0.4181 0.6958; 0.9998 0.4931 0.9736; 0.0036 0.6694 0.2087; 0.1641 0.9224 0.2043; 0.9931 0.5035 0.4632; 0.1593 0.7519 0.4689; 0.9923 0.6659 0.7293; 0.1569 0.9181 0.7320; 0.3287 0.1710 0.2182; 0.4962 0.4050 0.2197; 0.5079 0.2470 0.4799; 0.3277 0.4960 0.9634; 0.5039 0.7428 0.9780; 0.4983 0.9260 0.2247; 0.5058 0.7522 0.4588; 0.5074 0.9124 0.7105; 0.8402 0.2533 0.9833; 0.6658 0.1623 0.2048; 0.6729 0.0014 0.4701; 0.8301 0.2478 0.4542; 0.6788 0.1627 0.7337; 0.8365 0.4165 0.7171; 0.6705 0.5032 0.9798; 0.8343 0.7480 0.9777; 0.8360 0.9198 0.2188; 0.6726 0.5002 0.4587; 0.8368 0.7499 0.4603; 0.6773 0.6705 0.7167; 0.8377 0.9176 0.7192", "Cd": "0.1624 0.7472 0.9681; 0.3348 0.0027 0.9661; 0.5017 0.2564 0.9587; 0.3307 0.0007 0.4703; 0.3292 0.1626 0.7199; 0.5092 0.4197 0.7155; 0.3300 0.6618 0.2200; 0.3343 0.4996 0.4729; 0.3328 0.6707 0.7178; 0.6720 0.9925 0.9679; 0.8380 0.4152 0.2202; 0.6686 0.6695 0.2203", "S": "0.9993 0.0038 0.2197; 0.1638 0.2484 0.2173; 0.9975 0.1638 0.4711; 0.1507 0.4115 0.4656; 0.9975 0.0042 0.7193; 0.1504 0.2546 0.7173; 0.9978 0.1710 0.9669; 0.1648 0.4176 0.9726; 0.0133 0.5071 0.2184; 0.1590 0.7584 0.2132; 0.9999 0.6654 0.4738; 0.1534 0.9131 0.4631; 0.9962 0.5017 0.7187; 0.1519 0.7550 0.7239; 0.9864 0.6554 0.9647; 0.1540 0.9245 0.9735; 0.3319 0.0050 0.2216; 0.4993 0.2430 0.2202; 0.3327 0.1806 0.4718; 0.5154 0.4115 0.4735; 0.3313 0.9837 0.7151; 0.5147 0.2402 0.7181; 0.3196 0.1776 0.9667; 0.5000 0.4319 0.9618; 0.3332 0.4845 0.2253; 0.4966 0.7647 0.2266; 0.3314 0.6801 0.4687; 0.5130 0.9162 0.4776; 0.3196 0.4922 0.7117; 0.5152 0.7493 0.7105; 0.3423 0.6591 0.9694; 0.4988 0.9025 0.9579; 0.6672 0.9978 0.2158; 0.8350 0.2373 0.2281; 0.6679 0.1631 0.4620; 0.8335 0.4152 0.4660; 0.6725 0.9996 0.7226; 0.8317 0.2533 0.7099; 0.6796 0.1707 0.9768; 0.8335 0.4151 0.9717; 0.6536 0.4922 0.2104; 0.8467 0.7565 0.2277; 0.6701 0.6642 0.4631; 0.8325 0.9161 0.4667; 0.6842 0.5095 0.7285; 0.8357 0.7549 0.7106; 0.6707 0.6684 0.9744; 0.8494 0.9085 0.9717"}}, "run_times": ["one route's r²SCAN+rVV10 relaxations and elastic bands in our DFT code, with starts and steps from PET-MAD (96 atoms): 1,217 s on 8 vCPUs (AMD EPYC 9755).", "a search for paths with PET-MAD, and its r²SCAN+rVV10 saddles in our DFT code, 2 runs (96 atoms): 2,342 to 5,802 s each on 16 vCPUs (AMD EPYC 9755, Intel Xeon 6975P-C).", "r²SCAN+rVV10 single points in our DFT code, with a search for lower electronic states and Bader charges (96 atoms): 1,495 s on 8 vCPUs (AMD EPYC 9755).", "the phases, bands and saddle relaxed again in r²SCAN, in our DFT code, with steps from PET-MAD (96 atoms): 1,449 s on 8 vCPUs (AMD EPYC 9755).", "r²SCAN single points in our DFT code, with a search for lower electronic states (96 atoms): 284 s on 8 vCPUs (AMD EPYC 9755).", "the phases, bands and saddle relaxed again in PBEsol, in our DFT code, with steps from PET-MAD (96 atoms): 866 s on 8 vCPUs (AMD EPYC 9755).", "PBEsol single points in our DFT code, with a search for lower electronic states (96 atoms): 206 s on 8 vCPUs (AMD EPYC 9755).", "the phases, bands and saddle relaxed again in LDA, in our DFT code, with steps from PET-MAD (96 atoms): 1,249 s on 8 vCPUs (AMD EPYC 9755).", "LDA single points in our DFT code, with a search for lower electronic states (96 atoms): 137 s on 8 vCPUs (AMD EPYC 9755).", "HSE06 single points in our DFT code, with a search for lower electronic states (96 atoms): 59 s on one H100.", "r²SCAN+rVV10 single points in our DFT code, with a search for lower electronic states and Berry phases (96 atoms): 331 s on 8 vCPUs (AMD EPYC 9755).", "r²SCAN single points in our DFT code, with a search for lower electronic states and Berry phases (96 atoms): 356 s on 8 vCPUs (AMD EPYC 9755).", "PBEsol single points in our DFT code, with a search for lower electronic states and Berry phases (96 atoms): 277 s on 8 vCPUs (AMD EPYC 9755).", "LDA single points in our DFT code, with a search for lower electronic states and Berry phases (96 atoms): 243 s on 8 vCPUs (AMD EPYC 9755)."]}